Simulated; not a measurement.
{"formula": "ScInSn", "space_group": "P2_1/c", "property": "Bader charges", "method": {"name": "r²SCAN, with Bader's analysis of the density", "program": "our DFT code", "known_error": "In our tests on over 100 crystals, our DFT code's and VASP's mean charges of an element differed by 0.01 e in the median, and by about 0.3 e at most, in perchlorates, where our DFT code's match a calculation with all the electrons."}, "notes": ["A Bader charge is not an oxidation state: in a salt it's usually smaller, and in an alloy it also counts how the atoms share the space.", "Our own script averages the atoms' charges, and gives any maximum of the density on a bond between two like atoms of a non-metal or metalloid to those atoms.", "Electrons between the atoms, as in an electride, count as an atom's unless the density has a maximum there.", "The values leave out spin–orbit coupling."], "structure": {"cell": {"a": 8.372, "b": 5.924, "c": 6.161, "beta": 110.59}, "sites": [["Sc", "4e", 0.1625, 0.1155, 0.1987], ["In", "4e", 0.4834, 0.2033, 0.6391], ["Sn", "4e", 0.1601, 0.6124, 0.1952]], "relaxed_in": "r²SCAN", "starting_structure": "a calculated one from the Alexandria database"}, "values": {"mean_charges_e": {"Sc": 1.39, "In": -0.31, "Sn": -1.08}, "mean_basin_volumes_Å3": {"Sc": 13.1, "In": 26.3, "Sn": 32.1}}, "ground_state": {"method": "r²SCAN", "program": "our DFT code", "energy_above_hull_meV_per_atom": 54, "magnetic_order": "none"}, "notes_on_the_results": {"notes": ["The remaining notes are on the crystal's structure and ground state.", "Another structure of this formula, one from Alexandria in space group Cmcm, lies 43 meV per atom below the crystal."]}, "run_times": {"this_property": ["Our DFT code, r²SCAN single point with Bader charges (12 atoms, 336 k-points): 20 s on 16 vCPUs (Intel Xeon)."]}}